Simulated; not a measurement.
{"formula": "NbRh3Zn2", "space_group": "P4/mmm", "property": "optical response and colour of a metal", "method": {"name": "r²SCAN", "program": "dft", "known_error": "In our tests on 21 metals, its reflectance near 633 nm missed the measured one by 4 percentage points in the median, but by 19 to 28 in copper, TiN and AuAl₂, and in an earlier test by 38 in VN."}, "notes": ["The spectrum is that of independent particles, without local fields or spin–orbit coupling. The free electrons' damping isn't calculated, but taken as 0.1 eV. The transitions between bands are smeared by 0.1 eV, and their lifetimes, which would smooth peaks and dips, are left out.", "A reflectance is a flat surface's at normal incidence, and the colour is that of its mirror reflection in daylight. They and ε are means over polarisations. The film is free-standing and has that mean ε, and the sunlight is AM1.5G. The sphere is far smaller than the wavelength, and a value for a range is a mean over photon energy.", "The lowest plasmon is taken as the first energy at which ε₁ rises through zero with an ε₂ under 2, or under 5 if that zero is sharp. The strongest peak of energy loss can lie far higher. Over 8 eV ε₁ often grazes zero, so the plasmon can be many eV wide, and another zero could have counted. Its energy hasn't been tested against measurement."], "values": {"unscreened_plasma_energy_of_free_electrons_eV": 3.17, "polarisation_of_plasmon_and_onset": "none, as they are those of the mean ε", "lowest_plasmon_eV": 13.27, "interband_onset_eV": null, "reflectance_percent": {"450 nm": 51, "550 nm": 50, "633 nm": 50, "650 nm": 50}, "permittivity_at_633_nm": {"ε1": 5.9, "ε2": 20}, "interband_ε2": {"0.5 eV": 58, "0.75 eV": 50, "1 eV": 35, "1.25 eV": 35, "1.5 eV": 26, "2 eV": 20, "3 eV": 20, "5 eV": 11}, "colour_CIELAB": {"L*": 76, "a*": 0, "b*": 0, "C*": 0}, "sunlight_absorbed_by_an_opaque_piece_percent": 44, "daylight_through_a_10_nm_film_percent": 22, "width_of_hyperbolic_range_eV": 0.0, "absorption_of_a_small_sphere_in_water_um2_per_um3": {"400 to 700 nm": 11, "700 to 1350 nm": 4.7}, "mean_interband_ε2_from_800_to_2500_nm": 40}, "structure": {"cell": {"a": 3.136, "c": 8.741}, "sites": [["Nb", "1a", 0, 0, 0], ["Rh", "1d", 0.5, 0.5, 0.5], ["Rh", "2h", 0.5, 0.5, 0.1692], ["Zn", "2g", 0, 0, 0.3441]], "relaxed_in": "r²SCAN", "starting_structure": "a calculated one from the Alexandria database"}, "ground_state": {"method": "r²SCAN", "program": "dft", "energy_above_hull_meV_per_atom": 89, "magnetic_order": "none"}, "notes_on_the_results": {"notes": ["The mean ε₁ first rises through zero at 0.44 eV, but with an ε₂ of 70 that is too damped to count as a plasmon. The lowest zero that is sharp, or has little loss, is the plasmon at 13.27 eV.", "The mean ε₂ of the transitions between bands is already over 1 at 0.3 eV, the lowest energy that is looked at, so no onset is given. A clear window, in which it stays under 1 just above the plasmon, is looked for only where the plasmon lies under 5 eV.", "At 633 nm, depending on the polarisation, it reflects 49% across c and 52% along c, a contrast of 3 points.", "The absorption of a small sphere of it in water has no strong, clear peak between 0.5 and 5 eV, but rises to 47 μm² per μm³ by 5 eV. The sphere's plasmon needs ε₁ near −3.5 and a small ε₂.", "From 3.13 eV to 4.24 eV, ε₁ is negative for one polarisation and positive for another, and that is the widest of several such stretches. But to count as hyperbolic it has to be larger in size than ε₂ in both, and no such range is 0.05 eV wide. Within that stretch it comes nearest at 4.10 eV, where ε is −2.2 + 16i across c and 2.9 + 20i along c."]}, "run_times": {"this_property": ["r²SCAN single point with independent-particle optics (6 atoms, 726 k-points, 363-point k-mesh for the optics, 93 bands, k·p interpolation between the k-points): 71 s on 4 vCPUs (Intel Xeon)."]}}